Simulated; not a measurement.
{"material": "amorphous Ge₁₄Te₇₆Se₁₀", "family": "infrared chalcogenide glasses", "design": {"base": "Te", "second": "Ge", "second_percent": 14, "third": "Se", "third_percent": 10, "fourth": null, "fourth_percent": 0}, "nominal_atomic_percent": {"Ge": 14.0, "Se": 10.0, "Te": 76.0}, "method": "One cell of this glass, which learned potentials quenched from the melt and DFT then relaxed. One cell's values scatter about the glass's. The melts were cooled under a load, which was chosen to bring six trial glasses near their measured densities. So fast a quench leaves more disorder than a real glass has, and the composition may really crystallise or unmix. VASP then calculated the cells in r²SCAN+rVV10 at one k-point, without spin. A cell counts as relaxed if no force is over 0.15 eV/Å. A learned potential proposes how the ions follow a strain or a field, and directions in which it slides are pinned. That can leave one cell's modulus a fifth too high. The moduli are Voigt's averages, an upper bound. Neighbours are counted within 0.4 Å of the sum of their covalent radii but not across four-membered rings, and their means are over the atoms. The mean bond length averages each kind of bond's median. The formation energy is from the elements' crystals and molecules, whose runs had their own cutoff and k-meshes, with no correction. The electrons' responses are plain r²SCAN's. The spectrum is of independent electrons on a finer mesh, with the empty bands raised by HSE06's shift. Tauc's line is fitted where α is 100,000 to 400,000 per cm. The index is at 1550 nm, from that spectrum alone. The index leaves out the defects' absorption, below the Tauc gap or under 0.25 eV in r²SCAN. A nearly gapless cell's index can be a fifth from the others'.", "check_against_measurements": {"summary": "Against measurements on chalcogenide films and glasses, this method's mean error, and its root-mean-square error in a change, were: density 3% low and 4% (32 cases, and 1 with no value); Young's modulus 14% low and 20% (32 cases); index 7% high and 11% (18 cases); dielectric constant κ 4% high and 24% (8 cases, and 2 with no value); Tauc gap 22% low and 29% (27 cases). Over amorphous materials of all sorts, they were 1% high and 2% for 50 bond lengths, and 1% high and 13% for 53 coordination numbers. Between like materials the Tauc gap did no better than predicting no change. There were too few cases to judge dielectric constant κ. No formation energy or thermal conductivity was compared.", "properties": {"density": {"bar": "met", "least_change_taken_as_resolved": "10%"}, "Young's modulus": {"bar": "missed, with an error in a change of 20%, against a bar of 13% and 44% for predicting no change", "least_change_taken_as_resolved": "22%"}, "refractive index": {"bar": "missed, with an error in a change of 11%, against a bar of 3.5% and 22% for predicting no change", "least_change_taken_as_resolved": "13%"}, "mean bond length": {"bar": "missed, with an error in a change of 2.7% among films, against a bar of 2% and 22% for predicting no change", "least_change_taken_as_resolved": "4%"}, "mean coordination number": {"bar": "missed, with an error in a change of 13% (15% among films), against a bar of 10% and 69% for predicting no change", "least_change_taken_as_resolved": "17%"}}, "failed": {"Tauc gap, between like materials": "an error in a change of 29%, against a bar of 9% and 24% for predicting no change"}}, "atoms_in_the_cell": {"Ge": 14, "Se": 10, "Te": 76}, "density_g_per_cm3": 5.343, "youngs_modulus_gpa": 15.824, "mean_coordination": 2.38, "mean_bond_length_angstrom": 2.699, "formation_energy_ev_per_atom": 0.068, "refractive_index": 4.317, "tauc_gap_ev": 0.725, "bulk_modulus_gpa": 13.942, "shear_modulus_gpa": 6.036, "hse06_gap_between_levels_at_gamma_ev": 0.636, "failures": ["It gave no response to a field. Its Born charges missed their sum rule by over 0.1 e an atom, as a stalled run's can, and it is left out."], "structure_from_the_learned_potential": {"cubic_cell_side_angstrom": 15.092, "positions_angstrom": {"Ge": [[0.017, 10.395, 13.792], [1.146, 8.052, 9.226], [6.338, 5.898, 9.265], [9.189, 11.851, 0.017], [8.112, 2.406, 12.048], [3.746, 8.058, 11.113], [8.784, 5.5, 9.353], [7.234, 9.719, 2.228], [13.484, 2.401, 9.109], [1.845, 12.834, 13.299], [9.861, 5.23, 12.931], [5.548, 6.684, 3.298], [0.487, 3.546, 11.618], [13.734, 9.168, 6.818]], "Se": [[7.586, 4.479, 13.057], [9.875, 6.794, 11.06], [0.197, 1.902, 7.636], [13.995, 1.574, 11.272], [3.364, 8.662, 13.385], [10.215, 6.654, 14.832], [1.407, 11.594, 0.225], [9.407, 10.674, 2.066], [2.838, 9.712, 9.624], [0.142, 11.878, 11.926]], "Te": [[2.888, 4.597, 0.034], [12.662, 11.772, 1.973], [2.386, 5.994, 10.291], [9.556, 3.567, 5.624], [2.629, 2.512, 4.133], [4.24, 13.084, 9.003], [12.79, 9.412, 14.531], [12.087, 9.42, 4.862], [11.741, 3.395, 12.703], [14.244, 4.381, 2.508], [12.172, 12.249, 10.275], [3.485, 14.176, 4.133], [12.4, 4.659, 6.065], [4.335, 5.844, 5.523], [9.634, 1.256, 13.829], [14.143, 0.086, 15.059], [11.858, 3.183, 1.551], [6.168, 11.327, 5.88], [2.475, 8.377, 4.547], [9.503, 0.163, 2.755], [13.189, 7.034, 3.634], [11.294, 10.036, 12.121], [0.696, 10.238, 3.523], [10.603, 11.778, 7.88], [9.363, 6.064, 6.81], [2.719, 1.637, 10.532], [13.448, 5.435, 11.836], [11.5, 13.168, 14.913], [1.465, 0.314, 13.726], [3.829, 8.176, 2.018], [7.374, 13.765, 0.019], [10.471, 14.326, 11.995], [13.059, 13.922, 7.934], [7.737, 7.892, 3.999], [7.919, 12.378, 11.025], [0.668, 14.047, 4.496], [1.727, 11.839, 6.034], [14.083, 8.665, 10.652], [5.91, 14.936, 7.735], [2.291, 4.98, 2.974], [9.185, 2.943, 9.677], [0.532, 7.325, 6.76], [1.805, 14.411, 9.183], [12.937, 4.976, 9.018], [12.035, 0.633, 3.734], [14.96, 11.189, 7.971], [6.217, 0.664, 11.757], [4.126, 4.014, 12.449], [6.686, 10.723, 9.112], [8.724, 12.147, 5.377], [9.871, 5.046, 1.702], [0.916, 8.008, 13.281], [5.809, 3.376, 8.797], [6.719, 2.825, 5.067], [9.133, 9.477, 8.532], [6.218, 7.444, 11.357], [0.725, 1.167, 2.273], [4.893, 1.79, 13.911], [6.354, 2.54, 2.347], [8.602, 9.928, 13.363], [12.185, 8.205, 8.652], [8.226, 14.678, 9.408], [3.111, 3.021, 8.15], [14.62, 3.159, 5.299], [6.44, 8.676, 15.074], [5.611, 7.522, 7.373], [6.137, 5.1, 1.278], [5.007, 12.377, 0.116], [5.354, 11.349, 3.177], [11.508, 1.067, 8.075], [0.398, 3.599, 14.34], [4.3, 12.612, 12.413], [7.961, 14.957, 5.062], [14.813, 8.233, 1.679], [12.477, 13.05, 4.486], [2.988, 14.729, 1.359]]}}, "structure_relaxed_by_dft": {"cubic_cell_side_angstrom": 15.291, "positions_angstrom": {"Ge": [[0.042, 10.597, 13.874], [1.249, 8.146, 9.224], [6.513, 6.107, 9.379], [9.318, 11.949, 0.083], [8.246, 2.561, 12.293], [3.84, 8.204, 11.175], [8.918, 5.462, 9.557], [7.388, 9.705, 2.265], [13.718, 2.314, 9.022], [1.992, 12.979, 13.322], [10.06, 5.418, 13.072], [5.669, 6.564, 3.478], [0.537, 3.329, 11.574], [13.995, 9.377, 6.893]], "Se": [[7.806, 4.649, 13.343], [10.137, 6.846, 11.108], [0.232, 1.713, 7.545], [14.153, 1.539, 11.215], [3.414, 8.895, 13.432], [10.487, 6.884, 14.928], [1.459, 11.845, 0.077], [9.608, 10.544, 2.009], [2.922, 9.824, 9.628], [0.246, 12.043, 11.979]], "Te": [[2.126, 4.786, 15.147], [12.816, 11.916, 1.928], [2.546, 6.148, 10.3], [9.066, 3.225, 6.102], [2.406, 2.75, 4.396], [4.451, 13.07, 9.06], [13.024, 9.455, 14.62], [12.37, 9.619, 4.932], [11.85, 3.489, 12.783], [14.438, 4.555, 2.605], [12.206, 12.525, 10.356], [3.402, 14.485, 4.2], [12.607, 4.58, 6.319], [4.236, 6.323, 5.711], [9.981, 1.489, 13.924], [14.561, 0.001, 15.065], [12.065, 3.426, 1.543], [6.624, 11.332, 5.737], [2.562, 8.803, 4.295], [9.557, 0.259, 2.595], [13.305, 7.136, 3.769], [11.298, 10.078, 12.337], [0.595, 10.355, 3.077], [10.533, 12.064, 8.022], [9.694, 5.83, 7.008], [2.684, 1.43, 10.478], [14.022, 5.582, 12.376], [11.612, 13.239, 15.069], [1.652, 0.256, 13.7], [4.061, 7.914, 1.832], [7.543, 13.894, 0.087], [10.804, 14.659, 12.09], [13.318, 14.075, 8.202], [7.929, 7.783, 3.93], [8.13, 12.469, 11.349], [0.605, 14.094, 4.475], [1.711, 12.124, 6.26], [14.331, 8.597, 10.7], [6.181, 14.941, 8.01], [2.197, 5.423, 3.683], [9.245, 2.893, 9.886], [0.688, 7.608, 6.639], [2.051, 14.506, 8.934], [13.493, 4.909, 8.904], [12.137, 0.693, 3.486], [15.181, 11.35, 8.156], [6.314, 0.859, 12.159], [3.875, 4.225, 13.147], [6.783, 10.871, 9.552], [9.054, 12.523, 5.186], [10.06, 5.264, 1.569], [0.986, 8.196, 13.515], [5.654, 3.605, 9.202], [6.307, 3.145, 6.121], [9.075, 9.772, 8.377], [6.258, 7.446, 11.592], [0.653, 1.171, 2.047], [5.112, 2.066, 14.398], [5.35, 2.429, 3.388], [8.748, 10.11, 13.5], [12.444, 8.35, 8.662], [8.326, 14.958, 9.931], [2.989, 3.094, 8.243], [14.729, 2.888, 5.221], [6.367, 8.598, 0.162], [6.104, 7.749, 7.46], [6.118, 4.531, 1.829], [5.127, 12.63, 15.285], [5.637, 11.436, 3.2], [11.7, 1.001, 8.061], [15.012, 3.652, 14.225], [4.483, 12.818, 12.468], [8.235, 15.193, 5.002], [14.902, 8.21, 1.646], [12.543, 13.35, 4.356], [2.977, 14.934, 1.44]]}}, "run_times": ["melt and quench on a learned NEP in LAMMPS, and an anneal on PET-MAD-S 1.6, 6 runs (100 atoms): 1,074 to 1,186 s each on 4 vCPUs (AMD EPYC).", "r²SCAN+rVV10 relaxation in VASP, 6 runs (100 atoms): 1,089 to 2,007 s each on 16 vCPUs (AMD EPYC, Intel Xeon).", "r²SCAN response to a field in VASP, with no result, 3 runs: 201 to 13,158 s each on 16 vCPUs (AMD EPYC).", "r²SCAN+rVV10 elastic constants in VASP, 6 runs (100 atoms): 923 to 1,988 s each on 16 vCPUs (AMD EPYC, Intel Xeon).", "HSE06 levels in VASP, 4 runs (100 atoms): 185 to 306 s each on 16 vCPUs (AMD EPYC).", "r²SCAN optical spectrum in VASP, 4 runs (100 atoms): 568 to 1,204 s each on 16 vCPUs (AMD EPYC).", "r²SCAN response to a field in VASP (100 atoms): 3,764 s on 16 vCPUs (AMD EPYC)."]}